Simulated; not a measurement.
{"formula": "Co3Sn2S2", "space_group": "R-3m", "property": "Raman spectrum", "method": {"name": "harmonic modes at Γ, from force constants by displacements in r²SCAN", "program": "The DFT code, with our own scripts for the modes and their symmetries", "known_error": "In our tests on 8 metals, half of 23 measured Raman lines were met within 2.1%, but three were 13 to 15% off."}, "notes": ["Only a few kinds of bond are examined in naming a mode's motion, so it may also stretch others.", "The lines' areas aren't calculated.", "Scattering by magnons is left out.", "The k-points can move a metal's low modes far: in our tests a denser mesh raised one by half in one metal, and made a large imaginary one real in another.", "The values leave out spin–orbit coupling.", "The remaining notes are on the crystal's structure and ground state.", "r²SCAN can give a metal moments that are too large, or that the real one lacks, and can choose the wrong order.", "r²SCAN puts the magnetic metals Cr, Fe and Co too low in energy beside many of their compounds, so this crystal's energy above the hull may be too high."], "caution": "Some of these results are doubtful; see the notes after them.", "structure": {"cell": {"a": 5.362, "c": 13.012}, "sites": [["Co", "9d", 0.5, 0, 0.5], ["Sn", "3a", 0, 0, 0], ["Sn", "3b", 0, 0, 0.5], ["S", "6c", 0, 0, 0.2805]], "relaxed_in": "r²SCAN", "starting_structure": "a measured one from the Crystallography Open Database"}, "values": {"lines_allowed_by_symmetry": 2, "strongest_line_cm-1": null, "strongest_line_percent_of_area": null, "strongest_line_efficiency_1e-9_per_cm_per_sr": null, "total_efficiency_1e-9_per_cm_per_sr": null, "lines": [{"frequency_cm-1": 320, "symmetry": "Eg", "kinetic_energy_and_motion": "S 100%; stretches Co–S"}, {"frequency_cm-1": 414, "symmetry": "A1g", "kinetic_energy_and_motion": "S 100%; stretches Co–S"}], "optical_modes_by_where_symmetry_allows_them": {"Raman": "A1g + Eg", "infrared": "4A2u + 5Eu", "neither Raman nor infrared": "A1u"}}, "ground_state": {"method": "r²SCAN", "program": "dft", "energy_above_hull_meV_per_atom": 20, "magnetic_order": "ferromagnetic", "kind_of_order_is_decided_in_this_method": false}, "notes_on_the_results": {"notes": ["In r²SCAN the crystal has no gap, so any laser would be in resonance.", "A separate calculation of its harmonic spectrum, by frozen waves, found no imaginary mode at its own wavevectors.", "The remaining notes are on the crystal's structure and ground state.", "The magnetic order is undecided, since the lowest states are too close to rank with confidence."]}, "run_times": {"this_property": ["r²SCAN finite-difference Γ-point phonons with their ground state (7 atoms, 1,024 k-points, spin-polarised): 6.7 min on 16 vCPUs (Intel Xeon)."]}}